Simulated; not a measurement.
{"formula": "CdGaON", "space_group": "Pca2_1", "property": "spin–orbit splittings at the band edges", "method": {"name": "r²SCAN with spin–orbit coupling", "program": "dft", "known_error": "In our tests on 11 semiconductors with no atom heavier than tellurium, r²SCAN's split-off energies were typically 5% under the measured ones (in Carrier and Wei, arXiv:cond-mat/0403409), while its gaps are usually too narrow, and its spin splittings have had only one test against measurement (Sakano et al., arXiv:1205.3005)."}, "notes": ["The bands, and so the gap, were made self-consistent with spin–orbit coupling, with no atom moved.", "Coordinates of k are in the reciprocal axes of the conventional cell.", "The remaining notes are on the crystal's structure and ground state.", "The gap of an oxide of Zn, Cd, In or tetravalent Sn in r²SCAN is often half the real one."], "caution": "Some of these results are doubtful; see the notes after them.", "values": {"r²SCAN_gap_without_the_coupling_eV": 0.87, "r²SCAN_gap_with_the_coupling_eV": 0.86, "valence_top_at": "near k = (0.04, 0, 0)", "conduction_bottom_at": "Γ", "valence_spin_splitting_meV": 7, "valence_spin_splitting_coefficient_α_eV_Å": 0.25, "conduction_spin_splitting_meV": 0, "conduction_spin_splitting_coefficient_α_eV_Å": "under 0.05"}, "structure": {"cell": {"a": 5.803, "b": 6.92, "c": 5.347}, "sites": [["Cd", "4a", 0.0711, 0.1448, 0], ["Ga", "4a", 0.0909, 0.6051, 0.0097], ["O", "4a", 0.0479, 0.1516, 0.4268], ["N", "4a", 0.1042, 0.5937, 0.3694]], "relaxed_in": "r²SCAN", "starting_structure": "a calculated one from the Open Quantum Materials Database"}, "ground_state": {"method": "r²SCAN", "program": "dft", "energy_above_hull_meV_per_atom": 51, "magnetic_order": "none"}, "notes_on_the_results": {"notes": ["r²SCAN's gap with the coupling, 0.86 eV, is well under HSE06's with spin–orbit coupling, 1.64, which can make the spin splittings many times too large.", "Without the coupling, neither edge is a threefold level that lies clear of the other bands, so no split-off energy is given.", "Spins at the valence edge: the band's two branches lie 6.6 meV apart. The edge lies 0.045 Å⁻¹ from Γ, where time reversal makes them meet, and 4.2 meV higher than the band there. Near Γ they part by 2αk, with a linear coefficient α of 0.25 eV Å along [1 0 0] and next to nothing across it. The spins keep mostly to one axis, along [0 1 0]. Their component along it makes up 100% of their squared length, with each direction of k weighted by its splitting squared. By the same measure, Rashba's pattern makes up 43%.", "Spins at the conduction edge: the band's two branches lie within 1 meV of each other. Near Γ they have no splitting that is linear in k, or one with a coefficient under 0.05 eV Å."]}, "run_times": {"this_property": ["r²SCAN+SOC single point with band energies (16 atoms, 72 k-points, with a search for the band edges over many further k-points): 61 s on 16 vCPUs (AMD EPYC)."]}}